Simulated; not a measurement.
{"formula": "C7H6N4NiS2", "space_group": "P2_1/c", "property": "magnetic ground state among collinear orders", "method": {"name": "r²SCAN+rVV10", "program": "dft", "known_error": "On insulators without a U in our tests, it told rightly whether a magnet has a net moment or is an antiferromagnet in 124 of 135, missed measured ordered moments by 0.4 μB on average, and gave an order to 9 of 22 that really have none. Its competing phases and elements may have used any of our builds. Put on one zero, their energies agreed within 0.13 meV per atom in nine of ten, but about one magnetic run in fifty ended in another state."}, "notes": ["The moments are spins alone, and a site's is that within a sphere whose radius is about 0.4 of its atom's shortest bond.", "A label such as Ni1 counts that element's sites, in the structure's order.", "Without a U, the gap in r²SCAN+rVV10 of a compound with moments on an open d shell can be several times too narrow."], "caution": "Some of these results are doubtful; see the notes after them.", "values": {"magnetic_order": "antiferromagnetic", "kind_of_order_is_decided_in_this_method": true, "net_moment_μB_per_formula_unit": 0.0, "site_moments_μB": {"Ni1": [1.55, -1.55], "Ni2": [1.55, -1.55], "N1": [0.04, -0.04], "N2": [0.05, -0.05], "N3": [0.05, -0.05], "N4": [0.04, -0.04]}, "list_of_orders": [{"order": "the ground state's order (spins opposed in none of the Ni1–Ni1 pairs at 5.58 Å, all of the Ni1–Ni2 pairs at 7.05 Å and all of the Ni1–Ni1 pairs at 7.36 Å)", "energy_meV_per_magnetic_atom": -1.0}, {"order": "spins opposed in none of the Ni1–Ni1 pairs at 5.58 Å, all of the Ni1–Ni2 pairs at 7.05 Å and half of the Ni1–Ni1 pairs at 7.36 Å", "energy_meV_per_magnetic_atom": -0.9}, {"order": "spins opposed in none of the Ni1–Ni1 pairs at 5.58 Å, all of the Ni1–Ni2 pairs at 7.05 Å and none of the Ni1–Ni1 pairs at 7.36 Å", "energy_meV_per_magnetic_atom": -0.9}, {"order": "parallel spins", "energy_meV_per_magnetic_atom": 0}, {"order": "spins opposed in all of the Ni1–Ni1 pairs at 5.58 Å, all of the Ni1–Ni2 pairs at 7.05 Å and half of the Ni1–Ni1 pairs at 7.36 Å", "energy_meV_per_magnetic_atom": 2.8}]}, "structure": {"cell": {"a": 14.101, "b": 5.58, "c": 13.615, "beta": 101.85}, "sites": [["Ni", "2a", 0, 0, 0], ["Ni", "2b", 0.5, 0, 0], ["C", "4e", 0.0043, 0.0149, 0.6116], ["C", "4e", 0.1876, 0.5418, 0.4318], ["C", "4e", 0.203, 0.195, 0.1876], ["C", "4e", 0.2263, 0.104, 0.0924], ["C", "4e", 0.2841, 0.5446, 0.4256], ["C", "4e", 0.3239, 0.0991, 0.0849], ["C", "4e", 0.473, 0.5129, 0.884], ["N", "4e", 0.0042, 0.7084, 0.9218], ["N", "4e", 0.1577, 0.0299, 0.0146], ["N", "4e", 0.3529, 0.0251, 0.0032], ["N", "4e", 0.4728, 0.7085, 0.915], ["H", "4e", 0.1325, 0.6002, 0.369], ["H", "4e", 0.1402, 0.1073, 0.2061], ["H", "4e", 0.187, 0.113, 0.6811], ["H", "4e", 0.2657, 0.1715, 0.2488], ["H", "4e", 0.3073, 0.6045, 0.3588], ["H", "4e", 0.3794, 0.1554, 0.148], ["S", "4e", 0.0192, 0.7465, 0.6591], ["S", "4e", 0.474, 0.2599, 0.341]], "relaxed_in": "r²SCAN+rVV10", "starting_structure": "a measured one from the Crystallography Open Database"}, "ground_state": {"method": "r²SCAN+rVV10", "program": "dft", "energy_above_hull_meV_per_atom": 245}, "notes_on_the_results": {"notes": ["By their coarse meshes of k-points, the list's energies can be several meV off.", "Spins are parallel out to 5.58 Å, and opposed in all of the Ni1–Ni2 pairs at 7.05 Å and in all of the Ni1–Ni1 pairs at 7.36 Å. The spins form alternating (1 0 −1) layers, 5.4 Å apart.", "This is the lowest state found from 15 collinear starts. The list's distances and energies, per Ni, are from rougher runs with fewer k-points, on the structure relaxed from parallel spins. With the full k-points, and relaxed only where that promised a gain, this state lies 1.0 meV per Ni below parallel spins. Relaxing this order promised next to no gain, so its structure is the one to which the parallel start relaxed. The list leaves out further states, from −0.8 up."]}}